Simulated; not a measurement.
{"formula": "MgFeGaO4", "space_group": "Imma", "property": "electric field gradients and quadrupole couplings", "method": {"name": "r²SCAN+U (U = 2.5 eV on Fe)", "program": "dft", "known_error": "In our tests on 74 crystals, none a known magnet or with a U, 83 quadrupole couplings lay typically 10% from the measured ones, but small ones can be far off, and in four salts with nearly degenerate d orbitals Fe's Mössbauer splittings were mostly 1.6 to 3 times too large."}, "notes": ["The gradients are for atoms at rest. Vzz is the tensor's principal value of largest size. A coupling is the size of eQVzz/h, for the isotope's tabulated quadrupole moment Q (Stone, IAEA, INDC(NDS)-0833, 2021). A site's number counts its element's sites in the structure's order.", "The gradients are those of the magnetic state, whose order, uneven filling of the orbitals or slight distortion can give a site a gradient or an asymmetry that the structure's symmetry forbids. Where it makes a site's atoms differ, the largest is given. An NQR line leaves out the hyperfine field of that order, which would split it.", "The remaining notes are on the crystal's structure and ground state.", "In our tests on oxides, the gap in r²SCAN with a U missed measured ones by 0.5 eV on average, and was about as often too wide as too narrow.", "r²SCAN+U can choose the wrong magnetic order, or give one to a crystal that really has none."], "caution": "Some of these results are doubtful; see the notes after them.", "structure": {"cell": {"a": 5.948, "b": 5.929, "c": 8.426}, "sites": [["Mg", "4e", 0, 0.25, 0.6259], ["Fe", "4c", 0.25, 0.25, 0.25], ["Ga", "4a", 0, 0, 0], ["O", "8h", 0, 0.0182, 0.2367], ["O", "8i", 0.226, 0.25, 0.0084]], "relaxed_in": "r²SCAN+U (U = 2.5 eV on Fe)", "starting_structure": "a calculated one, made by putting other elements into a structure from the Materials Project or the Crystallography Open Database and relaxing it with the learned potential PET-OMat"}, "values": {"sites": {"Mg": {"Vzz_1e21_V_per_m2": 0.092, "asymmetry": 0.08, "isotope": "25Mg", "quadrupole_coupling_size_MHz": 0.444, "highest_NQR_line_MHz": 0.133}, "Fe": {"Vzz_1e21_V_per_m2": -2.3, "asymmetry": 0.61}, "Ga": {"Vzz_1e21_V_per_m2": -1.55, "asymmetry": 0.5, "Vzz_axis": "at 54° to its shortest bond (to O)", "isotope": "69Ga", "quadrupole_coupling_size_MHz": 6.42, "highest_NQR_line_MHz": 3.34}, "O1": {"Vzz_1e21_V_per_m2": 1.52, "asymmetry": 0.41, "isotope": "17O", "quadrupole_coupling_size_MHz": 0.94, "highest_NQR_line_MHz": 0.273}, "O2": {"Vzz_1e21_V_per_m2": -1.59, "asymmetry": 0.9, "isotope": "17O", "quadrupole_coupling_size_MHz": 0.981, "highest_NQR_line_MHz": 0.264}}}, "ground_state": {"method": "r²SCAN+U", "program": "dft", "energy_above_hull_meV_per_atom": 38, "magnetic_order": "antiferromagnetic"}, "notes_on_the_results": {"notes": ["By Löwdin's projections, Ga's p orbital along the axis of Vzz holds 0.46 electrons, and the two across it 0.46 each on average. These counts move charge from anions to cations, so they compare only between sites with like neighbours, and to about 0.03 electron. In our tests an imbalance of under 0.2 electron followed the gradient poorly.", "Where the asymmetry is near 1, Vzz's sign and axis say little."]}, "run_times": {"this_property": ["r²SCAN+U single point with electric field gradients (28 atoms, 150 k-points, spin-polarised): 35 s on 16 vCPUs (AMD EPYC).", "r²SCAN+U single point (28 atoms, 150 k-points, spin-polarised): 40 s on 16 vCPUs (AMD EPYC).", "Together these used 20 vCPU-minutes."]}}